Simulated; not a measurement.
{"formula": "Cu2SiSe3", "space_group": "Imm2", "property": "optical response and colour of a metal", "method": {"name": "r²SCAN", "program": "dft", "known_error": "In our tests on 21 metals, its reflectance near 633 nm missed the measured one by 4 percentage points in the median, but by 19 to 28 in copper, TiN and AuAl₂, and in an earlier test by 38 in VN."}, "notes": ["The spectrum is that of independent particles, without local fields or spin–orbit coupling. The free electrons' damping isn't calculated, but taken as 0.1 eV. The transitions between bands are smeared by 0.1 eV, and their lifetimes, which would smooth peaks and dips, are left out.", "A reflectance is a flat surface's at normal incidence, and the colour is that of its mirror reflection in daylight. They and ε are means over polarisations. The film is free-standing and has that mean ε, and the sunlight is AM1.5G. The sphere is far smaller than the wavelength, and a value for a range is a mean over photon energy.", "r²SCAN puts the filled d bands of Cu too high, so any transitions from them begin too low, in a true metal by some tenths of an eV.", "The remaining notes are on the crystal's structure and ground state.", "r²SCAN puts Cu's and Ag's filled d levels too high, so such a compound's gap is typically 0.6 to 1.1 eV too narrow, and can close."], "caution": "Some of these results are doubtful; see the notes after them.", "values": {"unscreened_plasma_energy_of_free_electrons_eV": null, "polarisation_of_plasmon_and_onset": "none, as they are those of the mean ε", "lowest_plasmon_eV": null, "interband_onset_eV": null, "reflectance_percent": {"450 nm": 31, "550 nm": 31, "633 nm": 28, "650 nm": 27}, "permittivity_at_633_nm": {"ε1": 9.8, "ε2": 2.4}, "interband_ε2": {"0.5 eV": 2.7, "0.75 eV": 3.7, "1 eV": 5.5, "1.25 eV": 4.4, "1.5 eV": 3.2, "2 eV": 2.4, "3 eV": 6.4, "5 eV": 5.7}, "colour_CIELAB": {"L*": 62, "a*": -3, "b*": -1, "C*": 3}, "sunlight_absorbed_by_an_opaque_piece_percent": 71, "daylight_through_a_10_nm_film_percent": 57, "width_of_hyperbolic_range_eV": 0.0, "absorption_of_a_small_sphere_in_water_um2_per_um3": {"400 to 700 nm": 5.7, "700 to 1350 nm": 3.3}, "mean_interband_ε2_from_800_to_2500_nm": 4.1}, "structure": {"cell": {"a": 3.888, "b": 11.549, "c": 5.536}, "sites": [["Cu", "4d", 0, 0.3357, 0], ["Si", "2a", 0, 0, 0.034], ["Se", "2b", 0, 0.5, 0.2715], ["Se", "4d", 0, 0.1655, 0.2514]], "relaxed_in": "r²SCAN", "starting_structure": "a calculated one from the Open Quantum Materials Database"}, "ground_state": {"method": "r²SCAN", "program": "dft", "energy_above_hull_meV_per_atom": 27, "magnetic_order": "none"}, "notes_on_the_results": {"notes": ["In this method it is a semimetal, whose few free carriers depend on how the Fermi level is smeared. Their plasma energy comes out about 0.6 eV (0.8 along a, 0.4 along b and 0.3 along c), which is too rough to count as a value, and the plasmon gets none either.", "Up to 8 eV, the mean ε₂ of the transitions between bands has local peaks of 5.5 at 1.0 eV, 10 at 3.6 eV, 8.0 at 5.8 eV and 9.0 at 7.0 eV. It is already over 1 at 0.3 eV, the lowest energy that is looked at, so no onset is given.", "At 633 nm, depending on the polarisation, it reflects 26% along a, 29% along b and 27% along c, a contrast of 3 points.", "Between 0.5 and 5 eV, a small sphere of it in water absorbs with its most prominent peak at 4.72 eV, where its cross-section for each volume is 41 μm² per μm³ and ε is 1.3 + 5.7i for the polarisation that absorbs most. The sphere's plasmon needs ε₁ near −3.5 and a small ε₂.", "From 7.27 eV to 7.54 eV, ε₁ is negative for one polarisation and positive for another, and that is the widest of several such stretches. But to count as hyperbolic it has to be larger in size than ε₂ in both, and no such range is 0.05 eV wide. Within that stretch it comes nearest at 7.44 eV, where ε is −0.34 + 6.7i along a, −1.6 + 8.5i along b and 0.18 + 7.6i along c.", "The remaining notes are on the crystal's structure and ground state.", "Another structure of this formula, one from the Materials Project in space group Cc, lies 8 meV per atom below the crystal."]}, "run_times": {"this_property": ["r²SCAN single point with independent-particle optics (6 atoms, 480 k-points, 36 empty bands): 33 min on 4 vCPUs (AMD EPYC)."]}}